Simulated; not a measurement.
{"formula": "RbLuS2", "space_group": "R-3m", "property": "Seebeck coefficient against doping and temperature", "of": {"carriers": "electrons"}, "method": {"name": "Boltzmann equation at a constant relaxation time, on r²SCAN's bands with spin–orbit coupling and without rVV10", "program": "The DFT code and BoltzTraP2 26.3.1", "known_error": "In our only tests with gaps over 1 eV in r²SCAN, on three oxides and TiCoSb, whose gaps reach 2.2 eV, it fell short of all 14 measured coefficients, typically by a third."}, "notes": ["BoltzTraP2 interpolated the bands from 250 k-points that symmetry leaves distinct, and misses further points near the edges by about 1 meV.", "Each mass is that of one parabolic band with as many electrons and the same conductivity or Seebeck coefficient.", "The values without an axis are for grains of all orientations side by side.", "While one sign of carrier conducts, the coefficient depends on how the relaxation time changes with energy, and not on its length. The second set of values has scattering in proportion to the density of states, which in doped crystals missed measurements by more, nearly always falling short, and sometimes had the wrong sign.", "The highest power factor is sought among the dopings of 10¹⁷ to 10²¹ per cm³ that give the coefficient the carriers' own sign, and leave the Fermi level within 0.5 eV of the gap.", "Doping only moves the Fermi level in the static crystal's bands, which is crude at 10²¹ per cm³. Phonon drag and polarons are left out, and whether the crystal can be so doped or so heated isn't calculated.", "The remaining notes are on the crystal's structure and ground state.", "The gap in r²SCAN+rVV10 is typically 20 to 30% too narrow, by our tests."], "structure": {"cell": {"a": 3.951, "c": 22.792}, "sites": [["Rb", "3a", 0, 0, 0], ["Lu", "3b", 0, 0, 0.5], ["S", "6c", 0, 0, 0.2302]], "relaxed_in": "r²SCAN+rVV10", "starting_structure": "a measured one from the Crystallography Open Database"}, "values": {"net_doping_per_cm3": [1e+18, 1e+19, 1e+20, 1e+21], "seebeck_coefficient_microvolt_per_K": {"300 K": [-525, -329, -148, -40], "600 K": [-616, -419, -227, -78], "900 K": [-671, -473, -278, -111]}, "seebeck_coefficient_with_scattering_by_density_of_states_microvolt_per_K": {"300 K": [-475, -280, -110, -21], "600 K": [-566, -369, -181, -44], "900 K": [-618, -420, -227, -69]}, "seebeck_coefficient_by_axis_microvolt_per_K": {"a": {"300 K": [-526, -329, -148, -41], "600 K": [-618, -420, -228, -81], "900 K": [-674, -476, -281, -116]}, "c": {"300 K": [-524, -327, -146, -36], "600 K": [-612, -414, -222, -69], "900 K": [-661, -463, -268, -93]}}, "conductivity_over_relaxation_time_1e18_per_ohm_m_s": {"300 K": [0.055, 0.55, 5.5, 49], "600 K": [0.054, 0.53, 5.3, 49], "900 K": [0.052, 0.52, 5.1, 48]}, "conductivity_over_relaxation_time_by_axis_1e18_per_ohm_m_s": {"a": {"300 K": [0.061, 0.61, 6.1, 56], "600 K": [0.06, 0.6, 5.9, 56], "900 K": [0.058, 0.58, 5.8, 55]}, "c": {"300 K": [0.043, 0.43, 4.2, 36], "600 K": [0.041, 0.41, 4.0, 34], "900 K": [0.038, 0.38, 3.8, 32]}}, "fermi_level_above_the_conduction_band_bottom_eV": {"300 K": [-0.09, -0.03, 0.05, 0.27], "600 K": [-0.24, -0.12, 0.01, 0.26], "900 K": [-0.41, -0.23, -0.04, 0.24]}, "conductivity_mass_in_electron_masses": {"300 K": [0.51, 0.51, 0.52, 0.57], "600 K": [0.53, 0.53, 0.53, 0.58], "900 K": [0.55, 0.55, 0.55, 0.59]}, "seebeck_mass_in_electron_masses": {"300 K": [1.3, 1.3, 1.3, 1.3], "600 K": [1.3, 1.3, 1.3, 1.4], "900 K": [1.3, 1.3, 1.3, 1.4]}, "highest_power_factor_over_relaxation_time_1e10_W_per_m_K2_s": {"300 K": 12, "600 K": 33, "900 K": 60}, "doping_at_that_power_factor_per_cm3": {"300 K": 1e+20, "600 K": 4e+20, "900 K": 7e+20}, "seebeck_coefficient_at_that_power_factor_microvolt_per_K": {"300 K": -135, "600 K": -135, "900 K": -134}, "gap_of_these_bands_eV": 2.57}, "ground_state": {"method": "r²SCAN+rVV10", "program": "dft", "energy_above_hull_meV_per_atom": 0, "magnetic_order": "none"}, "notes_on_the_results": {"notes": ["The bands have a gap of 2.57 eV, against a gap of 2.62 eV without spin–orbit coupling.", "Within 0.3 eV of their bottom, the conduction bands have minima at the zone-boundary point k = (0, 0.5, 1) (3 valleys). Here k is in the reciprocal axes of the conventional cell. Valleys with a barrier of under 15 meV between them count as one."]}, "run_times": {"this_property": ["r²SCAN single point, 2 runs (4 atoms): 5 s (100 k-points) and 6 s (400 k-points) on 4 vCPUs (AMD EPYC).", "r²SCAN single point with band energies, 2 runs (4 atoms, 100 k-points): 5 s (bands at 38 k-points) and 7 s (bands at 80 k-points) on 4 vCPUs (AMD EPYC).", "r²SCAN+SOC single point with band energies (4 atoms, 100 k-points, bands at 50 k-points): 14 s on 4 vCPUs (Intel Xeon).", "r²SCAN+SOC single point with band energies, 2 runs (4 atoms, 100 k-points): 6 s (bands at 107 k-points) and 8 s (bands at 133 k-points) on 16 vCPUs (AMD EPYC).", "BoltzTraP2, band interpolation and Boltzmann transport (4 atoms, 4 bands, 250 irreducible k-points): 4 s on 4 vCPUs (AMD EPYC).", "BoltzTraP2, band interpolation and search for valleys (4 atoms, 4 bands, 250 irreducible k-points): 3 s on 4 vCPUs (AMD EPYC).", "Together these used 6.7 vCPU-minutes."]}}